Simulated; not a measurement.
{"formula": "VO2", "space_group": "P2_1/c", "property": "surface energy and work function", "of": {"face": "(1 1 -1)", "termination": "O, with V2O2 at 1.29 Å beneath it as cut"}, "method": {"name": "r²SCAN on a slab", "program": "dft", "known_error": "In our r²SCAN tests on four faces of Fe and Ni, work functions were 0.25 to 1.0 eV too low, and Fe's mean surface energy matched measurement; other magnets' are untested."}, "notes": ["The slab was started in the crystal's magnetic order, and no other was tried at the face.", "The surface stress is rough: in our test on one face of a metal, it went from 0.8 to 1.9 N/m with the mesh and the thickness.", "The moments are sizes, for each element's outermost atoms, however deep those lie. Each is within a sphere whose radius is about 0.4 of its atom's shortest bond, so a change in that bond at the face changes the value by that alone.", "The cut breaks 11.0 V–O (1.87 to 1.98 Å) bonds per nm², for the two new faces together.", "The slab's atoms weren't shaken in DFT, so any distortion that orders the orbitals at the face may have been missed. In our tests with a U on six faces whose ions have a choice of orbitals, shaking lowered two surface energies, by 12 and 23%.", "The slab is bare and stoichiometric. A learned potential (PET-OMat) chose its cut and starting positions, from which r²SCAN relaxed it. A reconstruction may have been missed, and no other thickness was tried.", "The remaining notes are on the crystal's structure and ground state.", "A real form can lie above another if it is made at high pressure or temperature. DFT can also misrank two forms, as r²SCAN puts rutile above anatase, and hcp Co above bcc.", "Without a U, r²SCAN can turn an insulating oxide or halide with moments into a metal.", "r²SCAN can give a metal moments that are too large, or that the real one lacks, and can choose the wrong order."], "caution": "Some of these results are doubtful; see the notes after them.", "structure": {"cell": {"a": 5.345, "b": 4.539, "c": 5.346, "beta": 115.87}, "sites": [["V", "4e", 0.2471, 0.0079, 0.2304], ["O", "4e", 0.1027, 0.7031, 0.3972], ["O", "4e", 0.3999, 0.196, 0.5975]], "relaxed_in": "r²SCAN", "starting_structure": "a measured one from the Crystallography Open Database", "slab": {"atoms": 48, "thickness_A": 12.8, "surface_cell": {"a": 5.68, "b": 7.01, "gamma": 113.9}}}, "values": {"surface_energy_J_per_m2": 0.31, "work_function_eV": 5.76, "tensile_surface_stress_averaged_over_directions_N_per_m": 2.1, "outer_atoms_move_out_from_slab_middle_A": {"O": 0.12}, "moment_within_spheres_of_topmost_atoms_μB": {"V": 0.73}, "their_moment_within_spheres_in_the_crystal_μB": {"V": 0.86}}, "measured": ["Measured on VO2 (P21/c): work function 4.81 eV."], "ground_state": {"method": "r²SCAN", "program": "dft", "energy_above_hull_meV_per_atom": 15, "magnetic_order": "ferromagnetic"}, "notes_on_the_results": {"notes": ["The atoms of so soft a crystal can stay where the learned potential left them, with forces under the limit, so the outer atoms' moves are unsure.", "In r²SCAN+U (U = 1 eV on V) the crystal has a gap of 0.51 eV. Here it's relaxed and cut without the U, since our slabs can't be started from the orbitals that it fills with one. The slab's d or f electrons may still have settled in other orbitals than the crystal's, which isn't checked directly.", "The remaining notes are on the crystal's structure and ground state.", "The crystal lies 15 meV per atom above another structure of this formula, a measured one (COD 1530870) in space group C2/m."]}, "run_times": {"this_property": ["The learned potential PET-OMat, first guess at the structure, which DFT may not use (12 atoms): 13 s on 4 vCPUs (AMD EPYC).", "The learned potential PET-OMat, screening and relaxations of candidate slabs, 4 runs: from 1.8 min (at most 96 atoms, 1 face) to 6.5 min (at most 96 atoms, 12 faces) on 16 vCPUs (AMD EPYC), summing to 14 min.", "r²SCAN relaxation in a fixed cell, 3 runs (spin-polarised, cell with vacuum): from 40 min (36 atoms, 49 k-points, 13 steps) to 92 min (72 atoms, 32 k-points, 13 steps) on 16 vCPUs, summing to 2.9 h.", "r²SCAN single point, 6 runs (spin-polarised): from 2.0 min (12 atoms, 1,815 k-points) to 42 min (72 atoms, 72 k-points, cell with vacuum) on 16 vCPUs, summing to 73 min.", "Together these used 70 vCPU-hours.", "These runs were for 3 cuts of its faces together."]}}